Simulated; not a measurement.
{"what": "Modifying a surface, as before an etch: added I, on bare TiN(100)", "coverage": "2 I atoms in the cell, which is 2.8 per nm², or 1/4 for each (1×1) cell of the unreconstructed face", "series": "The coverage changes, through 1, 2, 4, 6 and 8 in the cell.", "method": "Plane-wave PAW DFT in our DFT code, with a smooth cutoff centred on 570 eV, a shifted 4×4 mesh, a dipole correction, and Gaussian smearing of 0.2 eV, extrapolated to zero. Slabs and gases were relaxed in r²SCAN+rVV10. RPBE and rev-vdW-DF2 are single points on the r²SCAN+rVV10 structures and lattice, and of those only rev-vdW-DF2 has dispersion. The cell keeps the untreated lattice, so a modified layer can be strained. Energies have no zero-point, thermal or spin–orbit terms, and none is a barrier. Each slab's energy had a search for lower electronic states, spin-polarised ones included. Each gas is the lowest of a few shapes, in each functional's own lowest spin, which needn't be the measured ground state.", "starting_surface": "Ti₃₂N₃₂, over 71.4 Å². The slab was cut from the bulk crystal, with 4 atomic layers. The lowest 2 are held at the bulk's places.", "search": "Basin hopping with short anneals, on the learned potentials PET-MAD-XS and PET-MAD-S (1.6), which have no spin, tried 6,135 structures, with the added atoms on the surface, in its bonds and beneath it. The lowest structures with other added elements were also tried here, first on a learned potential. The surface's own atoms could move, but none was added or lost. A structure didn't count if a molecule had come off, if two like added atoms had bonded, if one lay among the held atoms, or if it stood over 6 Å above the starting top. DFT calculated 3 of them and relaxed 3, with PET-MAD-S choosing the optimiser's steps. DFT ranked them without spin, apart from the few that had a search for lower states. The lowest in this cell needn't be the real surface's form, nor one that it can reach.", "known_errors": "This surface's values haven't been checked against measurements. On elemental metals, r²SCAN+rVV10 overbound 14 measured adatoms by a mean 12% of their bonds (0.41 eV), and RPBE erred by 5%. Against nine measured enthalpies of reactions among main-group gases, the bare electronic energies were off by a mean 2% (0.16 eV) in r²SCAN+rVV10, 8% in RPBE, 5% in rev-vdW-DF2 and 2% in HSE06. Against four of tungsten's fluorides, which also lack spin–orbit coupling, r²SCAN+rVV10 overbound by a mean 7% (0.9 eV). Removal energies haven't been checked against measurements, and aren't etch rates. They can jump by several eV between coverages, with how well the hole heals. Of about 1,600 whose remaining atoms another calculation also reached, a fifth were over 10% lower with the rest in its lowest known form. RPBE's removal energies can be far below the others'. In one test each on Si, TiN and HfO₂, relaxing the slabs in RPBE at its own volume raised them by 1, 5 and 19% (up to 0.65 eV), which closed under a fifth of that difference. A second search, twice as hard and from another seed, ended over 0.05 eV a cell above or below the first in 3 of 78 plain overlayers, and in 33 of 76 rebuilt layers. Those 33 differed by a median 3% of the mean reaction energy (0.04 eV), and four by over 10%. On the same structures and one k-point, VASP differed from our DFT code by a mean 0.7% in both 173 reaction energies (0.01 eV) and 100 removal energies (0.03 eV). We relaxed six structures on this face again in r²SCAN+rVV10, on a slab with two more free layers. That raised their mean reaction energies by 1 to 5% (0.05 to 0.13 eV), and moved their changes of the work function by at most 4%.", "lowest_structure_in_r²SCAN+rVV10": "The added atoms lie on the surface, and break none of its back bonds.", "reaction_energies_eV (negative is downhill)": [{"reaction": "1/2 I₂(g) → I(surface)", "mean_from_the_starting_surface": {"r²SCAN+rVV10": -1.96, "RPBE": -1.32, "rev-vdW-DF2": -1.68}, "methods_on_its_sign": "they agree", "mean_from_1_to_2_in_the_cell": {"r²SCAN+rVV10": -1.8, "RPBE": -1.15, "rev-vdW-DF2": -1.55}}, {"reaction": "I(g) → I(surface)", "mean_from_the_starting_surface": {"r²SCAN+rVV10": -3.0, "RPBE": -2.31, "rev-vdW-DF2": -2.79}, "methods_on_its_sign": "they agree"}, {"reaction": "HI(g) → I(surface) + 1/2 H₂(g)", "mean_from_the_starting_surface": {"r²SCAN+rVV10": -1.91, "RPBE": -1.28, "rev-vdW-DF2": -1.67}, "methods_on_its_sign": "they agree"}], "taking_off_an_atom": {"about": "The energy to take one atom of the surface into the gas, alone or with ligands from within 5 Å. PET-MAD-S ranked up to 12 unlike atoms that have enough within that reach, mostly with only their own and the nearest others, and DFT relaxed what the easiest of those left behind. That had no further search, so each value is an upper bound on its reaction's energy in this cell. A lone atom was taken from a modified site. Bonds and moves are net changes, since a like atom can drop into the hole. Only these products were tried.", "from_this_surface": [{"leaves_as": "TiI(g)", "its_unpaired_electrons_in_r²SCAN+rVV10": 3, "energy_eV": {"r²SCAN+rVV10": 7.8, "RPBE": 6.75, "rev-vdW-DF2": 8.2}, "methods_on_the_sign": "they agree", "bonds_cut": {"Ti–N": 5}, "its_ligands": "It had 1 of its 1 ligand already.", "atoms_tried": 2, "largest_move_of_the_rest_Å": 0.14}], "from_the_starting_surface": [{"leaves_as": "Ti(g)", "its_unpaired_electrons_in_r²SCAN+rVV10": 4, "energy_eV": {"r²SCAN+rVV10": 8.52, "RPBE": 8.07, "rev-vdW-DF2": 9.17}, "methods_on_the_sign": "they agree", "bonds_cut": {"Ti–N": 5}, "atoms_tried": 1, "largest_move_of_the_rest_Å": 0.13}]}, "the_modified_layer": {"about": "All in r²SCAN+rVV10, as means over each group. For the surface's own atoms, two numbers are the values before and after the modification. Bonds are judged by distance. A back bond joins two of the starting surface's atoms, other than H and terminal groups, and counts as broken once it's 25% longer or another atom has gone into it. ICOHP (more negative for a stronger covalent bond, and not a bond energy) and the bond order ICOBI come from our DFT code's own, still provisional projection, and compare only between bonds of the same elements. Bader's charges are left out where their basins are in doubt. Löwdin's depend on the projection, and show only trends.", "added_atoms": [{"atoms": "2 I, bonded to 1 Ti", "height_over_those_Å": 2.71, "Bader_charge_e": -0.57, "Löwdin_charge_e": -0.34, "I–Ti": {"length_Å": 2.713, "ICOHP_eV": -3.18, "ICOBI": 0.74}}], "lowest_and_highest_added_atom_over_the_starting_top_Å": [2.77, 2.77], "mean_distance_to_the_nearest_like_added_atom_Å": {"I": 5.95}, "the_surface's_atoms": [{"atoms": "2 Ti, bonded to 1 I of the added atoms", "rise_Å": 0.21, "Bader_charge_e": [1.84, 1.9], "change_of_Löwdin_charge_e": -0.01, "back_bonds_an_atom": {"before": 5.0, "kept": 5.0}, "kept_back_bonds": {"to": "N", "length_Å": [2.092, 2.142], "ICOHP_eV": [-3.52, -3.09], "ICOBI": [0.578, 0.491]}}], "broken_back_bonds_in_the_cell": 0}, "levels_eV": {"work_function_before_and_after": {"r²SCAN+rVV10": [2.8, 5.41], "RPBE": [2.63, 5.22], "rev-vdW-DF2": [3.19, 5.51]}, "its_change": {"r²SCAN+rVV10": 2.61, "RPBE": 2.58, "rev-vdW-DF2": 2.32}}, "other_structures": {"others_that_r²SCAN+rVV10_relaxed_to_within_0.01_to_0.2_eV_a_cell": 1}, "structure": {"about": "Relaxed in r²SCAN+rVV10, in Cartesian Å, and without its 32 deepest atoms.", "cell": [[8.449, 0.0, 0.0], [0.0, 8.449, 0.0], [0.0, 0.0, 26.0]], "added": ["I 4.25 0.06 11.15", "I 0.01 4.26 11.15"], "others": ["Ti 4.22 0.00 8.44", "Ti 8.45 4.23 8.44", "N 4.22 6.32 8.33", "N 0.00 2.09 8.33", "N 2.09 8.45 8.33", "N 6.32 4.22 8.33", "N 2.13 4.22 8.33", "N 6.36 8.45 8.32", "N 8.45 6.36 8.32", "N 4.22 2.13 8.32", "Ti 6.34 6.34 8.25", "Ti 6.34 2.11 8.25", "Ti 2.11 6.34 8.25", "Ti 2.11 2.11 8.25", "Ti 4.22 4.22 8.22", "Ti 0.00 0.00 8.22", "N 4.22 0.00 6.26", "N 8.45 4.22 6.26", "N 2.11 6.34 6.25", "N 6.34 6.34 6.25", "N 2.11 2.11 6.25", "N 6.34 2.11 6.25", "N 4.22 4.22 6.25", "N 0.00 0.00 6.25", "Ti 4.22 6.37 6.22", "Ti 0.00 2.14 6.22", "Ti 2.14 8.45 6.22", "Ti 6.37 4.22 6.22", "Ti 2.08 4.22 6.22", "Ti 6.31 8.45 6.22", "Ti 4.22 2.08 6.22", "Ti 0.00 6.31 6.22"]}, "run_times": ["r²SCAN+rVV10 relaxation of the starting surface in our DFT code, with other functionals' single points (64 atoms): 906 s on 16 vCPUs (AMD EPYC).", "r²SCAN+rVV10 relaxations of a gas in our DFT code, with other functionals' single points, 6 runs (1 to 2 atoms): 29 to 2,427 s each on 8 vCPUs (AMD EPYC).", "relaxations with the treatment undone, on the learned potential PET-MAD-S (1.6): 19 s on 32 vCPUs (Intel Xeon).", "r²SCAN+rVV10 relaxations of the surfaces that products leave behind, in our DFT code, with other functionals' single points, 2 runs (63 to 64 atoms): 399 to 677 s each on 32 vCPUs (AMD EPYC).", "basin hopping on the learned potentials PET-MAD-XS and PET-MAD-S (1.6), 2 runs (66 atoms): 907 to 940 s each on 16 vCPUs (AMD EPYC).", "r²SCAN+rVV10 relaxations of a coverage's candidates in our DFT code, with other functionals' single points (66 atoms): 1,459 s on 32 vCPUs (AMD EPYC).", "relaxations with a learned potential, and not DFT (66 atoms): 1 s on one shared H100.", "a look for atoms to remove, on the learned potential PET-MAD-S (1.6): 17 s on 32 vCPUs (AMD EPYC 9755)."]}